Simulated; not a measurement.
{"formula": "MgZr3Pd12", "space_group": "P4/mmm", "property": "Bader charges", "method": {"name": "r²SCAN, with Bader's analysis of the density", "program": "our DFT code", "known_error": "In our tests on over 100 crystals, our DFT code's and VASP's mean charges of an element differed by 0.01 e in the median, and by about 0.3 e at most, in perchlorates, where our DFT code's match a calculation with all the electrons."}, "notes": ["A Bader charge is not an oxidation state: in a salt it's usually smaller, and in an alloy it also counts how the atoms share the space.", "Our own script averages the atoms' charges, and gives any maximum of the density on a bond between two like atoms of a non-metal or metalloid to those atoms.", "Electrons between the atoms, as in an electride, count as an atom's unless the density has a maximum there."], "values": {"mean_charges_e": {"Mg": 1.6, "Zr": 1.81, "Pd": -0.59}, "mean_basin_volumes_Å3": {"Mg": 5.6, "Zr": 12.4, "Pd": 17.5}}, "structure": {"cell": {"a": 3.99, "c": 15.9}, "sites": [["Mg", "1a", 0, 0, 0], ["Zr", "1b", 0, 0, 0.5], ["Zr", "2g", 0, 0, 0.2433], ["Pd", "1c", 0.5, 0.5, 0], ["Pd", "1d", 0.5, 0.5, 0.5], ["Pd", "2h", 0.5, 0.5, 0.2505], ["Pd", "4i", 0, 0.5, 0.125], ["Pd", "4i", 0, 0.5, 0.3752]], "relaxed_in": "r²SCAN", "starting_structure": "a calculated one from the Alexandria database"}, "ground_state": {"method": "r²SCAN", "program": "our DFT code", "energy_above_hull_meV_per_atom": 0, "magnetic_order": "none"}, "run_times": {"this_property": ["Our DFT code, r²SCAN single point with Bader charges (16 atoms, 864 k-points): 17 s on 16 vCPUs (AMD EPYC)."]}}